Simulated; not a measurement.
{"formula": "Li2AgPaS4", "space_group": "P2/m", "property": "relaxed structure and formation energy", "method": {"name": "r²SCAN", "program": "dft", "known_error": "On compounds of Pa to Cm in our tests, with or without rVV10, it missed over 50 measured formation enthalpies by 0.07 to 0.08 eV per atom and 147 volumes by 2.2% on average. Its competing phases and elements may have used any of our builds. Put on one zero, their energies agreed within 0.13 meV per atom in nine of ten, but about one magnetic run in fifty ended in another state."}, "notes": ["A learned potential took the relaxation's first steps, and DFT finished it. No distortion of lower symmetry was looked for, except any that an order of spins or orbitals brings, so the crystal may be unstable against one.", "The values with spin–orbit coupling rest on a further run, with no atom moved. All the others leave it out. With Pa to Cm we haven't tested the coupling's effect on the formation energy against measurement, and it can differ much between functionals and between programs.", "The hull is built from a list of measured and predicted phases of these elements, in the same method. Most of those were relaxed by a learned potential and then loosely by DFT, which in a few left the potential's cell as it was.", "In our tests the cohesive energies of 22 transition metals missed by 0.4 eV per atom on average, and a compound carries its elements' errors in proportion.", "In our tests the cohesive energies of Th to Cm missed by up to 1 eV per atom.", "A label such as Li1 counts that element's sites, in the structure's order.", "The formation energy is relative to bcc Li, fcc Ag, tetragonal Pa and orthorhombic S₈.", "Our list of phases has no other structure of this formula, so none was compared.", "Few compounds of Pa have been made, so a missing competing phase is likelier than usual.", "Protactinium has no stable isotope, so this crystal is radioactive.", "r²SCAN puts Cu's and Ag's filled d levels too high, so such a compound's gap is typically 0.6 to 1.1 eV too narrow, and can close.", "With spin–orbit coupling a gap in r²SCAN is usually too narrow, so it needn't be nearer the real one than the gap without."], "caution": "Some of these results are doubtful; see the notes after them.", "values": {"formation_energy_eV_per_atom": -1.384, "energy_above_hull_meV_per_atom": 30, "cohesive_energy_eV_per_atom": 4.41, "band_gap_eV": 0.59, "gap_is_direct": true, "least_direct_gap_eV": 0.59, "density_g_per_cm3": 5.06, "volume_Å3_per_atom": 19.71, "magnetic_order": "none", "formation_energy_with_spin_orbit_eV_per_atom": -1.39, "band_gap_with_spin_orbit_eV": 0.42, "least_direct_gap_with_spin_orbit_eV": 0.42, "dimensions_of_bonding": 3, "is_polar": false, "nearest_neighbours_Å": {"Li–S": 2.53, "Pa–S": 2.56, "Ag–S": 2.65}, "neighbours": {"Li1": "6 S (2 at 2.62 and 4 at 2.81 Å) [LiS₆ octahedron]", "Li2": "6 S (2 at 2.53 and 4 at 2.72 Å) [LiS₆ octahedron, angles 85 to 95°]", "Ag": "6 S (2 at 2.65 and 4 at 2.81 Å) [AgS₆ octahedron]", "Pa": "6 S (2 at 2.56 and 4 at 2.72 Å) [PaS₆ octahedron, angles 85 to 95°]", "S1": "1 Pa at 2.56 Å, 3 Li (1 at 2.62 and 2 at 2.72 Å) and 2 Ag at 2.81 Å", "S2": "3 Li (1 at 2.53 and 2 at 2.81 Å), 1 Ag at 2.65 Å and 2 Pa at 2.72 Å"}, "shortest_distances_of_other_pairs_Å": {"Li–Li": 3.75, "Ag–Pa": 3.75, "Li–Ag": 3.81, "Li–Pa": 3.81, "Ag–Ag": 4.0, "Pa–Pa": 4.0}, "lowest_mixture_of_other_formulas": [{"formula": "Li3PaS4", "space_group": "P2/c", "share_of_atoms": 0.667, "formation_energy_eV_per_atom": -1.694, "structure_is_from": "Alexandria"}, {"formula": "AgPaS3", "space_group": "Cmcm", "share_of_atoms": 0.208, "formation_energy_eV_per_atom": -1.292, "structure_is_from": "our own calculations"}, {"formula": "Ag2S", "space_group": "Cmcm", "share_of_atoms": 0.125, "formation_energy_eV_per_atom": -0.125, "structure_is_from": "the Materials Project"}], "energy_above_that_mixture_meV_per_atom": 30}, "structure": {"cell": {"a": 6.35, "b": 3.998, "c": 6.508, "beta": 107.31}, "sites": [["Li", "1a", 0, 0, 0], ["Li", "1e", 0.5, 0.5, 0], ["Ag", "1f", 0, 0.5, 0.5], ["Pa", "1g", 0.5, 0, 0.5], ["S", "2m", 0.2613, 0, 0.7556], ["S", "2n", 0.265, 0.5, 0.2529]], "relaxed_in": "r²SCAN", "before_relaxation": {"source": "a calculated one from the Alexandria database", "space_group": "P2/m", "cell": {"a": 6.336, "b": 4.008, "c": 6.534, "beta": 107.4}, "sites": [["Li", "1a", 0, 0, 0], ["Li", "1e", 0.5, 0.5, 0], ["Ag", "1f", 0, 0.5, 0.5], ["Pa", "1g", 0.5, 0, 0.5], ["S", "2m", 0.2624, 0, 0.7575], ["S", "2n", 0.2653, 0.5, 0.2531]]}}, "notes_on_the_results": {"notes": ["With a gap as narrow as this crystal's, r²SCAN can put the wrong valley lowest, as it does in Ge.", "Through its 6 S, Li1 shares edges with 6 Li, 4 Ag and 2 Pa, and corners with 6 Pa. Through its 6 S, Li2 shares edges with 6 Li, 2 Ag and 4 Pa, and corners with 6 Ag. Through its 6 S, Ag shares edges with 6 Li, 2 Ag and 4 Pa, and corners with 6 Li. Through its 6 S, Pa shares edges with 6 Li, 4 Ag and 2 Pa, and corners with 6 Li.", "No moments survive from a start with parallel spins.", "The band gap is direct, at the zone-boundary point k = (0.5, 0.5, −0.5). Here k is in the reciprocal axes of the conventional cell.", "Spin–orbit coupling changes the gap by at most a third, and on average narrows the direct gaps by under a third of the least one, so the bands are taken not to be inverted by it."]}, "run_times": {"relaxation_and_ground_state": ["The learned potential PET-MAD, first guess at the structure, which DFT may not use (8 atoms): 15 s on 4 vCPUs (AMD EPYC).", "r²SCAN single point, 4 runs (8 atoms): from 8 s (80 k-points) to 24 s (256 k-points) on 4 vCPUs (Intel Xeon), summing to 60 s.", "r²SCAN relaxation (8 atoms, 120 k-points, 7 steps): 11 s on 16 vCPUs (Intel Xeon).", "r²SCAN single point with band energies (8 atoms, 128 k-points, bands at 237 k-points): 13 s on 16 vCPUs (AMD EPYC).", "r²SCAN single point with band energies (8 atoms, 128 k-points, bands at 21 k-points): 19 s on 4 vCPUs (Intel Xeon).", "r²SCAN+SOC single point with band energies, 2 runs (8 atoms, 80 k-points): 10 s (bands at 11 k-points) and 15 s (with a search for the band edges over many further k-points) on 16 vCPUs (Intel Xeon).", "Together these used 19 vCPU-minutes."]}}